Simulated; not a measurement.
{"formula": "Rb(O2)3", "space_group": "C2/c", "property": "relaxed structure and formation energy", "method": {"name": "r²SCAN", "program": "dft", "known_error": "On oxides and halides in our tests, it missed measured formation enthalpies by 0.07 eV per atom and volumes by 1% on average. Its competing phases and elements may have used any of our builds. Put on one zero, their energies agreed within 0.13 meV per atom in nine of ten, but about one magnetic run in fifty ended in another state."}, "notes": ["DFT took every step of the relaxation. No distortion of lower symmetry was looked for, except any that an order of spins or orbitals brings, so the crystal may be unstable against one.", "The hull is built from a list of measured and predicted phases of these elements, in the same method. Most of those were relaxed by a learned potential and then loosely by DFT, which in a few left the potential's cell as it was.", "A label such as O1 counts that element's sites, in the structure's order.", "The formation energy is relative to bcc Rb and O₂ molecules.", "Our list of phases has no other structure of this formula, so none was compared.", "Its gap is called direct or indirect in the zone of the magnetic cell, which is twice as large as the crystal's primitive cell and folds its bands.", "Where the moments lie on non-metals, the gap in r²SCAN can be far narrower than a hybrid functional's.", "r²SCAN can choose the wrong magnetic order, or give one to a crystal that really has none."], "caution": "Some of these results are doubtful; see the notes after them.", "values": {"formation_energy_eV_per_atom": -0.433, "energy_above_hull_meV_per_atom": 0, "cohesive_energy_eV_per_atom": 2.98, "band_gap_eV": 0.17, "gap_is_direct": true, "least_direct_gap_eV": 0.17, "density_g_per_cm3": 2.82, "volume_Å3_per_atom": 15.29, "magnetic_order": "antiferromagnetic", "kind_of_order_is_decided_in_this_method": true, "net_moment_μB_per_formula_unit": 0.0, "dimensions_of_bonding": 3, "is_polar": false, "nearest_neighbours_Å": {"O–O": 1.24, "Rb–O": 3.03}, "neighbours": {"Rb": "18 O at 3.03 to 3.37 Å", "O1": "1 O at 1.24 Å and 3 Rb (1 at 3.09, 1 at 3.14 and 1 at 3.18 Å)", "O2": "1 O at 1.25 Å and 3 Rb (1 at 3.20, 1 at 3.25 and 1 at 3.37 Å)", "O3": "1 O at 1.24 Å and 3 Rb (1 at 3.03, 1 at 3.16 and 1 at 3.27 Å)"}, "lowest_mixture_of_other_formulas": [{"formula": "Rb(O2)2", "space_group": "Cmce", "share_of_atoms": 0.714, "formation_energy_eV_per_atom": -0.573, "structure_is_from": "Alexandria"}, {"formula": "O2", "space_group": "C2/m", "share_of_atoms": 0.286, "formation_energy_eV_per_atom": -0.028, "structure_is_from": "the Materials Project"}], "energy_above_that_mixture_meV_per_atom": -16}, "structure": {"cell": {"a": 8.315, "b": 5.615, "c": 9.908, "beta": 67.71}, "sites": [["Rb", "4e", 0, 0.0824, 0.25], ["O", "8f", 0.1161, 0.2945, 0.9293], ["O", "8f", 0.2374, 0.1823, 0.4551], ["O", "8f", 0.4079, -0.0587, 0.6548]], "relaxed_in": "r²SCAN", "before_relaxation": {"source": "a calculated one, made by putting other elements into a structure from the Materials Project or the Crystallography Open Database and relaxing it with the learned potential PET-OMat", "space_group": "C2/c", "cell": {"a": 10.14, "b": 6.513, "c": 8.596, "beta": 91.03}, "sites": [["Rb", "4e", 0, 0.1279, 0.25], ["O", "8f", 0.03, 0.4276, 0.9674], ["O", "8f", 0.1862, 0.0954, 0.5261], ["O", "8f", 0.2334, 0.2049, 0.6365]]}}, "notes_on_the_results": {"notes": ["The crystal's relaxation moved far from the starting structure."]}, "run_times": {"relaxation_and_ground_state": ["r²SCAN single point, 54 runs: from 5 s (14 atoms, 64 k-points, light settings) to 62 s (28 atoms, 50 k-points, spin-polarised, light settings) on 4 vCPUs, summing to 20 min.", "r²SCAN relaxation, unconverged (14 atoms, 160 k-points, spin-polarised, 30 steps): 6.2 min on 16 vCPUs (AMD EPYC).", "r²SCAN relaxation, 14 runs (spin-polarised): from 15 s (28 atoms, 50 k-points, 2 steps) to 2.1 min (14 atoms, 192 k-points, 9 steps) on 4 vCPUs, summing to 14 min.", "r²SCAN relaxation, 5 runs (spin-polarised): from 25 s (14 atoms, 48 k-points, 16 steps) to 64 s (28 atoms, 100 k-points, 17 steps) on 16 vCPUs (AMD EPYC), summing to 3.4 min.", "r²SCAN relaxation, 3 runs (spin-polarised): from 5 s (14 atoms, 192 k-points, 9 steps) to 6 s (28 atoms, 100 k-points, 16 steps) on one H100 GPU, summing to 17 s.", "r²SCAN single point, 5 runs (spin-polarised, light settings): from 15 s (14 atoms, 100 k-points) to 2.6 min (56 atoms, 16 k-points) on 4 vCPUs, summing to 4.7 min.", "r²SCAN single point with band energies (28 atoms, 100 k-points, bands at 122 k-points, spin-polarised): 4 s on one H100 GPU.", "r²SCAN single point with band energies (28 atoms, 100 k-points, bands at 29 k-points, spin-polarised): 69 s on 4 vCPUs (Intel Xeon 6975P-C).", "Together these used 5.1 vCPU-hours and 21 s of an H100."]}}